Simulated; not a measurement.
{"formula": "CoRhIr2", "space_group": "I4/mmm", "property": "orbital make-up of the electronic states", "method": {"name": "r²SCAN, with Löwdin's projections of the states", "program": "our DFT code", "known_error": "In our tests on 61 crystals, our DFT code and VASP agreed within 0.05 eV on a centre and 1 point on a share nine times in ten, but another choice of orbitals often changes a share by 10 to 60% of itself, and typically moves a centre by 0.1 eV, or by 0.3 for an early metal's d and 0.7 for a metal's p."}, "notes": ["Our DFT code projects the states on free atoms' orbitals, made orthogonal by Löwdin's method, and our own script averages over energy, so counts and shares are approximate.", "A shell's centre is the mean energy of the middle 80% of its filled states, over all its element's atoms, and its marks are the means around their 10% and 90% points. Its count includes its share of the bonds, so a formally empty shell has one too.", "Energies are from the Fermi level, and states are counted down to −12 eV. A shell may have gaps between its marks, so its centre is a mean and needn't be a level. Weight in a distant band can pull a mark far out, and the centre too.", "Densities of states are of both spins, and are converged to about 5%, except beside narrow peaks and in dips. Those at the Fermi level are averaged over about 0.1 eV, so beside a steep edge they take in its tail.", "The rest of the states lies in shells that aren't named, such as most elements' outer s, or in no orbital, as between the atoms. Most metals' empty p shells aren't projected on, so their neighbours' counts and shares take in part of that weight.", "These states are calculated without spin–orbit coupling, which would split Ir 5d.", "The remaining notes are on the crystal's structure and ground state.", "r²SCAN puts the magnetic metals Cr, Fe and Co too low in energy beside many of their compounds, so one that has been made can seem unstable, most of all where that element is among its competing phases.", "r²SCAN can give a metal moments that are too large, or that the real one lacks, and can choose the wrong order."], "structure": {"cell": {"a": 3.798, "c": 7.452}, "sites": [["Co", "2a", 0, 0, 0], ["Rh", "2b", 0, 0, 0.5], ["Ir", "4d", 0, 0.5, 0.25]], "relaxed_in": "r²SCAN", "starting_structure": "a calculated one from the Alexandria database"}, "values": {"filled_shells": {"Co 3d": {"electrons_per_atom": 7.6, "centre_eV": -2.96, "lower_mark_eV": -5.4, "upper_mark_eV": -0.8}, "Rh 4d": {"electrons_per_atom": 8.2, "centre_eV": -3.33, "lower_mark_eV": -6.1, "upper_mark_eV": -0.9}, "Ir 5d": {"electrons_per_atom": 7.9, "centre_eV": -3.59, "lower_mark_eV": -6.2, "upper_mark_eV": -0.8}}, "states_at_the_fermi_level_per_eV_per_atom": 0.68, "mean_states_per_eV_per_atom_in_ranges_from_the_fermi_level": {"−1.5 to 0 eV": 1.22, "−0.3 to 0 eV": 0.76, "0 to 0.3 eV": 0.7, "0 to 1.5 eV": 1.08}, "shares_at_the_fermi_level_percent": {"Ir 5d": 50, "Co 3d": 27, "Rh 4d": 15, "the rest": 7}, "states_at_the_fermi_level_per_eV_per_atom_of_its_element": {"Co 3d": 0.75, "Rh 4d": 0.41, "Ir 5d": 0.69}}, "ground_state": {"method": "r²SCAN", "program": "our DFT code", "energy_above_hull_meV_per_atom": 19, "magnetic_order": "ferromagnetic"}, "notes_on_the_results": {"notes": ["Within 1.5 eV of the Fermi level the density of states, per eV and atom and averaged over about 0.1 eV, is highest (1.67) at −1.20 eV. Within 1.5 eV of the Fermi level it is lowest (0.59) at the upper end of that range."]}, "run_times": {"this_property": ["Our DFT code, r²SCAN single point with density of states (4 atoms, 11×11×11 k-mesh, 19×19×19 k-mesh for the density of states, spin-polarised): 28 s on 16 vCPUs (Intel Xeon)."]}}